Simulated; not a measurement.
{"formula": "Mg2Sn5", "space_group": "Pmmn", "property": "orbital make-up of the electronic states", "method": {"name": "r²SCAN, with Löwdin's projections of the states", "program": "our DFT code", "known_error": "In our tests on 61 crystals, our DFT code and VASP agreed within 0.05 eV on a centre and 1 point on a share nine times in ten, but another choice of orbitals often changes a share by 10 to 60% of itself, and typically moves a centre by 0.1 eV, or by 0.3 for an early metal's d and 0.7 for a metal's p."}, "notes": ["Our DFT code projects the states on free atoms' orbitals, made orthogonal by Löwdin's method, and our own script averages over energy, so counts and shares are approximate.", "A shell's centre is the mean energy of the middle 80% of its filled states, over all its element's atoms, and its marks are the means around their 10% and 90% points. Its count includes its share of the bonds, so a formally empty shell has one too.", "Energies are from the Fermi level, and states are counted down to −17 eV. A shell may have gaps between its marks, so its centre is a mean and needn't be a level. Weight in a distant band can pull a mark far out, and the centre too.", "Densities of states are of both spins, and are converged to about 5%, except beside narrow peaks and in dips. Those at the Fermi level are averaged over about 0.1 eV, so beside a steep edge they take in its tail.", "The rest of the states lies in shells that aren't named, such as most elements' outer s, or in no orbital, as between the atoms. Most metals' empty p shells aren't projected on, so their neighbours' counts and shares take in part of that weight.", "These states are calculated without spin–orbit coupling, which would split Sn 5p.", "The remaining notes are on the crystal's structure and ground state.", "r²SCAN puts grey tin, the reference for Sn, about 0.1 eV per atom too far below white tin, the metal (against the real difference in Mehl et al., arXiv:2010.07168). So a metal's formation energy can be about 0.1 eV too high for each Sn atom, as our fit to measured intermetallics also finds, with a wide scatter. That changes its energy above the hull only where elemental Sn is a competing phase."], "caution": "The crystal's structure or ground state is in some doubt; see the notes after the results.", "values": {"filled_shells": {"Sn 5s": {"electrons_per_atom": 1.7, "centre_eV": -6.97, "lower_mark_eV": -9.9, "upper_mark_eV": -2.2}, "Sn 5p": {"electrons_per_atom": 2.8, "centre_eV": -3.07, "lower_mark_eV": -7.7, "upper_mark_eV": -0.6}}, "states_at_the_fermi_level_per_eV_per_atom": 0.43, "mean_states_per_eV_per_atom_in_ranges_from_the_fermi_level": {"−1.5 to 0 eV": 0.44, "−0.3 to 0 eV": 0.43, "0 to 0.3 eV": 0.42, "0 to 1.5 eV": 0.45}, "shares_at_the_fermi_level_percent": {"Sn 5p": 72, "Sn 5s": 13, "the rest": 15}, "states_at_the_fermi_level_per_eV_per_atom_of_its_element": {"Sn 5s": 0.078, "Sn 5p": 0.43}}, "structure": {"origin_choice": 2, "cell": {"a": 4.345, "b": 4.395, "c": 18.826}, "sites": [["Mg", "2a", 0.25, 0.25, 0.144], ["Mg", "2b", 0.25, 0.75, 0.291], ["Sn", "2a", 0.25, 0.25, 0.4276], ["Sn", "2a", 0.25, 0.25, 0.588], ["Sn", "2a", 0.25, 0.25, 0.8504], ["Sn", "2b", 0.25, 0.75, 0.7352], ["Sn", "2b", 0.25, 0.75, 1.0236]], "relaxed_in": "r²SCAN", "starting_structure": "a calculated one from the Open Quantum Materials Database"}, "ground_state": {"method": "r²SCAN", "program": "our DFT code", "energy_above_hull_meV_per_atom": 155, "magnetic_order": "none"}, "notes_on_the_results": {"notes": ["Within 1.5 eV of the Fermi level the density of states, per eV and atom and averaged over about 0.1 eV, is highest (0.54) at +1.10 eV. Within 1.5 eV of the Fermi level it is lowest (0.37) at −0.55 eV.", "The remaining notes are on the crystal's structure and ground state.", "The crystal's relaxation moved far from the starting structure.", "Another structure of this formula, one from Alexandria in space group P4/mbm, lies 32 meV per atom below the crystal."]}, "run_times": {"this_property": ["Our DFT code, r²SCAN single point with density of states (14 atoms, 192 k-points, 900-point k-mesh for the density of states): 95 s on 16 vCPUs (Intel Xeon)."]}}